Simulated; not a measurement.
{"formula": "K3Ge(OH)S3·H2O", "space_group": "P-1", "property": "electric field gradients and quadrupole couplings", "method": {"name": "r²SCAN", "program": "dft", "known_error": "In our tests on 74 crystals, 83 quadrupole couplings of various elements lay typically 10% from the measured ones, and within 25% four times in five, though small ones can be far off."}, "notes": ["The gradients are for atoms at rest. Vzz is the tensor's principal value of largest size. A coupling is the size of eQVzz/h, for the isotope's tabulated quadrupole moment Q (Stone, IAEA, INDC(NDS)-0833, 2021). A site's number counts its element's sites in the structure's order.", "Our tests had no ²H. Where water or a CH₃, NH₃ or NH₄ group turns, a measured coupling is an average, and can be far smaller.", "The remaining notes are on the crystal's structure and ground state.", "The gap in r²SCAN is typically 20 to 30% too narrow, by our tests."], "caution": "Some of these results are doubtful; see the notes after them.", "structure": {"cell": {"a": 6.683, "b": 7.471, "c": 10.013, "alpha": 87.54, "beta": 82.14, "gamma": 69.63}, "sites": [["K", "2i", 0.1111, 0.3785, 0.2272], ["K", "2i", 0.2524, 0.7367, 0.4432], ["K", "2i", 0.2597, 0.8573, 0.0594], ["Ge", "2i", 0.3062, 0.1111, 0.7253], ["O", "2i", 0.3997, 0.0032, 0.2915], ["O", "2i", 0.4577, 0.5071, 0.2101], ["H", "2i", 0.3556, 0.0796, 0.3751], ["H", "2i", 0.4365, 0.4328, 0.8279], ["H", "2i", 0.4462, 0.6199, 0.7652], ["S", "2i", 0.1645, 0.8863, 0.7432], ["S", "2i", 0.2293, 0.2967, 0.5506], ["S", "2i", 0.2292, 0.271, 0.9148]], "relaxed_in": "r²SCAN", "starting_structure": "a calculated one from the Materials Project"}, "values": {"sites": {"K1": {"Vzz_1e21_V_per_m2": -0.77, "asymmetry": 0.21, "Vzz_axis": "towards a neighbouring O", "isotope": "39K", "quadrupole_coupling_size_MHz": 1.13, "highest_NQR_line_MHz": 0.568}, "K2": {"Vzz_1e21_V_per_m2": 1.61, "asymmetry": 0.62, "Vzz_axis": "at 58° to its shortest bond (to O)", "isotope": "39K", "quadrupole_coupling_size_MHz": 2.35, "highest_NQR_line_MHz": 1.25}, "K3": {"Vzz_1e21_V_per_m2": 0.66, "asymmetry": 0.55, "Vzz_axis": "towards a neighbouring S", "isotope": "39K", "quadrupole_coupling_size_MHz": 0.97, "highest_NQR_line_MHz": 0.509}, "Ge": {"Vzz_1e21_V_per_m2": 5.38, "asymmetry": 0.28, "isotope": "73Ge", "quadrupole_coupling_size_MHz": 25.5, "highest_NQR_line_MHz": 4.22}, "O1": {"Vzz_1e21_V_per_m2": -11.2, "asymmetry": 0.94, "isotope": "17O", "quadrupole_coupling_size_MHz": 6.94, "highest_NQR_line_MHz": 1.85}, "O2": {"Vzz_1e21_V_per_m2": -13.6, "asymmetry": 0.75, "isotope": "17O", "quadrupole_coupling_size_MHz": 8.39, "highest_NQR_line_MHz": 2.31}, "H1": {"Vzz_1e21_V_per_m2": 3.43, "asymmetry": 0.08, "isotope": "2H", "quadrupole_coupling_size_MHz": 0.237, "highest_NQR_line_MHz": 0.182}, "H2": {"Vzz_1e21_V_per_m2": 3.19, "asymmetry": 0.16, "isotope": "2H", "quadrupole_coupling_size_MHz": 0.221, "highest_NQR_line_MHz": 0.174}, "H3": {"Vzz_1e21_V_per_m2": 3.34, "asymmetry": 0.14, "isotope": "2H", "quadrupole_coupling_size_MHz": 0.231, "highest_NQR_line_MHz": 0.181}, "S1": {"Vzz_1e21_V_per_m2": 14.2, "asymmetry": 0.19, "isotope": "33S", "quadrupole_coupling_size_MHz": 23.8, "highest_NQR_line_MHz": 12.0}, "S2": {"Vzz_1e21_V_per_m2": 14.8, "asymmetry": 0.09, "isotope": "33S", "quadrupole_coupling_size_MHz": 24.8, "highest_NQR_line_MHz": 12.4}, "S3": {"Vzz_1e21_V_per_m2": 14.1, "asymmetry": 0.16, "isotope": "33S", "quadrupole_coupling_size_MHz": 23.7, "highest_NQR_line_MHz": 11.9}}}, "ground_state": {"method": "r²SCAN", "program": "dft", "energy_above_hull_meV_per_atom": 0, "magnetic_order": "none"}, "notes_on_the_results": {"notes": ["Where the asymmetry is near 1, Vzz's sign and axis say little."]}, "run_times": {"this_property": ["r²SCAN single point with electric field gradients (24 atoms, 90 k-points): 15 s on 16 vCPUs (AMD EPYC)."]}}